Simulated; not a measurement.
{"formula": "Cs2SnICl3", "space_group": "I4mm", "property": "Bader charges", "method": {"name": "r²SCAN+rVV10, with Bader's analysis of the density", "program": "our DFT code", "known_error": "In our tests on over 100 crystals, our DFT code's and VASP's mean charges of an element differed by 0.01 e in the median, and by about 0.3 e at most, in perchlorates, where our DFT code's match a calculation with all the electrons."}, "notes": ["A Bader charge is not an oxidation state: in a salt it's usually smaller, and in an alloy it also counts how the atoms share the space.", "Our own script averages the atoms' charges, and gives any maximum of the density on a bond between two like atoms of a non-metal or metalloid to those atoms.", "The values leave out spin–orbit coupling.", "The remaining notes are on the crystal's structure and ground state.", "The gap of a halide in r²SCAN+rVV10 is typically 25 to 35% too narrow, by our tests.", "With spin–orbit coupling a gap in r²SCAN+rVV10 is usually too narrow, so it needn't be nearer the real one than the gap without."], "values": {"mean_charges_e": {"Cs": 0.86, "Sn": 1.28, "I": -0.73, "Cl": -0.76}, "mean_basin_volumes_Å3": {"Cs": 40.6, "Sn": 21.3, "I": 58.6, "Cl": 35.1}}, "structure": {"cell": {"a": 5.536, "c": 18.165}, "sites": [["Cs", "2a", 0, 0, 0], ["Cs", "2a", 0, 0, 0.2682], ["Sn", "2a", 0, 0, 0.6188], ["I", "2a", 0, 0, 0.7988], ["Cl", "2a", 0, 0, 0.4703], ["Cl", "4b", 0, 0.5, 0.1243]], "relaxed_in": "r²SCAN+rVV10", "starting_structure": "a calculated one from the Open Quantum Materials Database"}, "ground_state": {"method": "r²SCAN+rVV10", "program": "our DFT code", "energy_above_hull_meV_per_atom": 22, "magnetic_order": "none"}, "notes_on_the_results": {"notes": ["The basins leave out 4% of the cell, where the density is under 0.001 electrons per bohr³."]}, "run_times": {"this_property": ["Our DFT code, r²SCAN+rVV10 single point with Bader charges (7 atoms, 147 k-points): 41 s on 4 vCPUs (Intel Xeon)."]}}